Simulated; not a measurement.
{"property": "how strain changes a hop's barrier", "host": "bcc Mo", "formula": "Mo", "defect": "an interstitial N", "symbol": "N_i", "method": "Plane-wave PAW DFT, in a supercell of 128 sites with 4×4×4 k-points, Methfessel–Paxton smearing of 0.2 eV and the defect's own symmetry, at 0 K and without vibrations, dispersion or spin–orbit coupling. The starts are the lowest form and the highest saddle of the lowest path for long-range travel that a search with elastic bands had found in r²SCAN, without strain and with an older build. PBEsol relaxed the atoms to 0.005 eV/Å without strain, and to 0.01 at each strain of the series. The saddle, to twice those forces, came from a minimum-mode search on 2×2×2 k-points that tested its curvature and order once but not its ends, and was mostly followed by relaxations across that mode and our own Newton steps along it. r²SCAN and RPBE each moved the atoms again, without strain. Each method has its own lattice and elastic constants, and its cutoff's middle is 510 eV in PBEsol, 570 eV in r²SCAN and 510 eV in RPBE. Each relaxed cell was searched for lower electronic states of that symmetry. A strained one starts from the unstrained structure and magnetic order, so another form may come lower under strain. Dipoles come from the stress less the perfect supercell's, averaged over the defect's own symmetry.", "known_error": "This kind missed its check against measurements. The main methods missed five measured migration volumes, all small and four of them in metals, by 93% of their mean size on average, and one in its sign. PBEsol came within 15% on average of ten activation volumes of diffusion in Cu, Ag, Au and Al, but those are mostly the vacancy's formation. Five interstitials' anisotropies at rest in bcc metals came within 4% on average, though four were measured only as one range. No compound or saddle's anisotropy was checked. The k-mesh suits the barrier and the migration volume, in which its error mostly cancels, but is coarse for each state's own relaxation volume and dipole. ", "definitions": "Strain and stress are positive in tension. The conventional cell's a lies along x and its b in the plane of x and y, and tensors are listed as xx, yy, zz, yz, xz and xy. The elastic dipole is minus the formation energy's slope in the strain, with the atoms' chemical potentials fixed. The relaxation volume is that energy's slope in the pressure, where 1 Å³ is 6.24 meV/GPa. It's the crystal's change of volume at a fixed number of sites. An atom's listed neighbours are only its nearest, and may leave out bonds that are over about a tenth longer. The barrier is the saddle's energy over the lowest form's, which needn't lie beside it, and leaves out the defect's formation. The migration dipole is the saddle's less the mean over the lowest form's orientations, and a positive migration volume means that pressure raises the barrier. Under biaxial strain the crystal is a film on the named plane with a free face, and under uniaxial stress a bar along the named direction with free sides, both by linear elasticity. Slopes are for the printed orientation under each equivalent plane or direction. The series takes at each sign the one that lowers the energy most, as if the defect could turn, and does so for the form and the saddle separately, so it gives the easiest copy of this hop, which needn't be enough for long-range travel. The barrier's slopes hold only while a strain splits the lowest form's orientations by less than kT.", "notes": [], "host_crystal": {"space_group": "Im-3m", "a_b_c_Å": {"PBEsol": [3.13, 3.13, 3.13], "r²SCAN": [3.151, 3.151, 3.151], "RPBE": [3.175, 3.175, 3.175]}, "volume_per_atom_Å3": {"PBEsol": 15.33, "r²SCAN": 15.64, "RPBE": 16.0}, "bulk_modulus_GPa": {"PBEsol": 280, "r²SCAN": 272, "RPBE": 249}, "elastic_constants_in_PBEsol_GPa": {"C11": 498, "C12": 171, "C44": 106}}, "lowest_form": {"structure_in_PBEsol": {"point_group_within_0.04_Å": "4/mmm", "in_words": "One N lies between the sites, with 2 Mo at 1.92 Å and 4 Mo at 2.16 Å. The host's other largest moves are Mo by 0.36 Å and Mo by 0.36 Å.", "nearest_atoms_Å": ["N 0.00 0.00 0.00", "Mo 0.00 1.92 0.00", "Mo 0.00 -1.92 0.00", "Mo 1.53 0.00 1.53", "Mo -1.53 0.00 1.53", "Mo -1.53 0.00 -1.53", "Mo 1.53 0.00 -1.53"]}, "Bader_charges_and_volumes_in_PBEsol": "N -1.47 e and 8.1 Å³", "elastic_dipole_eV": {"PBEsol": [6.4, 26.1, 6.4, 0.0, 0.0, 0.0], "r²SCAN": [6.6, 26.9, 6.6, 0.0, 0.0, 0.0], "RPBE": [6.3, 24.8, 6.3, 0.0, 0.0, 0.0]}, "relaxation_volume_Å3": {"PBEsol": 7.4, "r²SCAN": 7.9, "RPBE": 8.0}}, "saddle": {"structure_in_PBEsol": {"point_group_within_0.04_Å": "-42m", "in_words": "One N lies between the sites, with 4 Mo at 1.94 Å.", "nearest_atoms_Å": ["N 0.00 0.00 0.00", "Mo 1.75 0.00 0.82", "Mo -1.75 0.00 0.82", "Mo 0.00 1.75 -0.82", "Mo 0.00 -1.75 -0.82"]}, "Bader_charges_and_volumes_in_PBEsol": "N -1.37 e and 8.3 Å³", "elastic_dipole_eV": {"PBEsol": [17.9, 17.9, 10.8, 0.0, 0.0, 0.0], "r²SCAN": [18.4, 18.4, 11.0, 0.0, 0.0, 0.0], "RPBE": [17.2, 17.2, 10.7, 0.0, 0.0, 0.0]}, "relaxation_volume_Å3": {"PBEsol": 8.9, "r²SCAN": 9.4, "RPBE": 9.7}}, "hop": {"largest_moves_between_its_ends": "N by (0.0, 0.0, 1.6) Å", "barrier_eV": {"PBEsol": 0.78, "r²SCAN": 0.77, "RPBE": 0.67}, "migration_dipole_eV": {"PBEsol": [5.0, 5.0, -2.2, 0.0, 0.0, 0.0], "r²SCAN": [5.0, 5.0, -2.3, 0.0, 0.0, 0.0], "RPBE": [4.7, 4.7, -1.7, 0.0, 0.0, 0.0]}, "migration_volume_Å3": {"PBEsol": 1.5, "r²SCAN": 1.5, "RPBE": 1.6}, "slopes_of_the_barrier": {"meV_per_%_of_biaxial_strain": {"(1 1 0), (1 -1 0)": {"PBEsol": 17, "r²SCAN": 18, "RPBE": 12}, "(1 0 -1), (1 0 1), (0 1 -1), (0 1 1)": {"PBEsol": -51, "r²SCAN": -51, "RPBE": -49}}, "meV_per_%_of_strain_under_uniaxial_stress": {"[1 0 0], [0 1 0]": {"PBEsol": -42, "r²SCAN": -43, "RPBE": -40}, "[0 0 1]": {"PBEsol": 47, "r²SCAN": 48, "RPBE": 41}}}, "classical_rates_with_an_assumed_prefactor_of_1e13_per_s": {"at_400_°C": {"log10_of_hops_per_s": {"PBEsol": 7.2, "r²SCAN": 7.2, "RPBE": 8.0}, "factor_at_1_GPa_of_pressure": {"PBEsol": 0.85, "r²SCAN": 0.85, "RPBE": 0.84}, "range_of_the_methods_in_decades": 0.8}}}, "agreement_of_the_methods": "Each of the defect's volumes and slopes has 3 methods. Of the 7 that aren't close to zero, they agree on every sign, and their range is a median 9% of the largest size.", "series_in_PBEsol": {"hydrostatic_pressure": {"volume_change_%": [-1.5, 0.0, 1.5], "pressure_GPa": [4.34, 0.0, -4.06], "lowest_form": {"mean_distance_from_N_to_its_2_nearest_Mo_Å": [1.915, 1.922, 1.929]}, "saddle": {"mean_distance_from_N_to_its_4_nearest_Mo_Å": [1.93, 1.936, 1.943]}, "barrier_eV": [0.819, 0.781, 0.742]}, "biaxial_strain_on_(1 1 0)_unless_another_is_named": {"strain_%": [-2.0, -1.0, 0.0, 1.0, 2.0], "stress_GPa": [-10.18, -4.84, 0.0, 4.37, 8.28], "volume_change_per_unit_strain": 1.09, "lowest_form": {"plane": ["(1 1 0)", "(1 1 0)", null, "(1 0 -1)", "(1 0 -1)"], "mean_distance_from_N_to_its_2_nearest_Mo_Å": [1.92, 1.921, 1.922, 1.934, 1.947]}, "saddle": {"plane": ["(1 1 0)", "(1 1 0)", null, "(1 0 -1)", "(1 0 -1)"], "mean_distance_from_N_to_its_4_nearest_Mo_Å": [1.937, 1.937, 1.936, 1.944, 1.954]}, "barrier_eV": [0.871, 0.827, 0.781, 0.85, 0.908]}, "uniaxial_stress_along_[1 0 0]_unless_another_is_named": {"strain_%": [-1.0, 0.0, 1.0], "stress_GPa": [-4.2, 0.0, 4.0], "volume_change_per_unit_strain": 0.49, "lowest_form": {"direction": ["[1 0 0]", null, "[0 1 0]"], "mean_distance_from_N_to_its_2_nearest_Mo_Å": [1.925, 1.922, 1.934]}, "saddle": {"direction": ["[0 0 1]", null, "[1 0 0]"], "mean_distance_from_N_to_its_4_nearest_Mo_Å": [1.94, 1.936, 1.942]}, "barrier_eV": [0.813, 0.781, 0.909]}}, "run_times": ["PBEsol relaxation and search for lower states of the perfect supercell, in the DFT code (128 atoms): 162 s on 32 vCPUs (AMD EPYC).", "PBEsol relaxation and search for lower states, in the DFT code (129 atoms): 755 s on 32 vCPUs (AMD EPYC).", "PBEsol relaxations and searches for lower states under strain of the perfect supercell, in the DFT code, 6 runs (128 atoms): 191 to 1,228 s each on 32 vCPUs (AMD EPYC).", "PBEsol relaxations and searches for lower states under strain, in the DFT code, 3 runs (129 atoms): 964 to 1,862 s each on 32 vCPUs (AMD EPYC).", "PBEsol saddle search, in the DFT code (129 atoms): 541 s on 32 vCPUs (AMD EPYC).", "PBEsol saddle search and search for lower states, in the DFT code (129 atoms): 611 s on 32 vCPUs (AMD EPYC).", "PBEsol saddle searches and searches for lower states under strain, in the DFT code, 3 runs (129 atoms): 760 to 4,138 s each on 32 vCPUs (AMD EPYC, Intel Xeon).", "PBEsol saddle searches and searches for lower states under strain, in the DFT code, in which at least one calculation stopped for want of memory (129 atoms): 1,786 s on 32 vCPUs (AMD EPYC).", "r²SCAN relaxation and search for lower states of the perfect supercell, in the DFT code (128 atoms): 108 s on 32 vCPUs (AMD EPYC).", "r²SCAN relaxation and search for lower states, in the DFT code (129 atoms): 677 s on 32 vCPUs (AMD EPYC).", "r²SCAN saddle search and search for lower states, in the DFT code (129 atoms): 766 s on 32 vCPUs (AMD EPYC).", "RPBE relaxation and search for lower states of the perfect supercell, in the DFT code (128 atoms): 86 s on 32 vCPUs (AMD EPYC).", "RPBE relaxation and search for lower states, in the DFT code (129 atoms): 540 s on 32 vCPUs (AMD EPYC).", "RPBE saddle search and search for lower states, in the DFT code (129 atoms): 450 s on 32 vCPUs (AMD EPYC)."]}